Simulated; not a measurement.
{"formula": "FePt2", "space_group": "P-62m", "property": "magnetic moments under pressure", "method": {"name": "r²SCAN, from cells of slightly less and more volume with the shape and atoms relaxed, at 0 K", "program": "dft", "known_error": "In our tests of r²SCAN on three strongly magnetic metals, the net moment's fall with pressure was within 12% of the measured one in two of them, but three times too small in YFe₂, and in 29 crystals whose d ln m/d ln V was 1 or more, another meta-GGA found no magnetic order in half, and typically differed by a factor of two in the rest."}, "notes": ["The values leave out spin–orbit coupling.", "The remaining notes are on the crystal's structure and ground state.", "r²SCAN puts the magnetic metals Cr, Fe and Co too low in energy beside many of their compounds, so one that has been made can seem unstable, most of all where that element is among its competing phases.", "r²SCAN can give a metal moments that are too large, or that the real one lacks, and can choose the wrong order."], "caution": "The crystal's structure or ground state is in some doubt; see the notes after the results.", "values": {"log_moment_slope_with_log_volume": 0.26, "hydrostatic_bulk_modulus_GPa": 231}, "structure": {"cell": {"a": 7.39, "c": 2.751}, "sites": [["Fe", "1a", 0, 0, 0], ["Fe", "2d", "1/3", "2/3", 0.5], ["Pt", "3f", 0.366, 0, 0], ["Pt", "3g", 0.7031, 0, 0.5]], "relaxed_in": "r²SCAN", "starting_structure": "a calculated one from the Alexandria database"}, "ground_state": {"method": "r²SCAN", "program": "dft", "energy_above_hull_meV_per_atom": 41, "magnetic_order": "ferromagnetic"}, "notes_on_the_results": {"notes": ["With 2% less and more volume (steps of 0.02 in ln V), and the shape and atoms relaxed, in the same magnetic order, the pressure changes by +4.86 and −4.39 GPa, which is a bulk modulus of 231 GPa. Each 1% of volume changes a by 0.33% and c by 0.34%.", "The integral of the spin density's size, which is 1.45 μB per atom, changes by −0.55% when squeezed and by +0.50% when stretched, so d ln m/d ln V is 0.26. The net moment changes by −0.019 and +0.016 μB per formula unit.", "The remaining notes are on the crystal's structure and ground state.", "Another structure of this formula, one from Alexandria in space group I4/mmm, lies 37 meV per atom below the crystal."]}, "run_times": {"this_property": ["r²SCAN relaxation in a fixed cell, 5 runs (9 atoms, 882 k-points, spin-polarised): from 12 s (1 step) to 46 s (4 steps) on 16 vCPUs, summing to 2.6 min."]}}